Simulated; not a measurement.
{"material": "amorphous ZrO₂ on GaAs", "family": "amorphous insulators on silicon, germanium and other cubic channels", "design": {"channel": "GaAs", "host": "Zr", "guest": null, "share": 0.5, "nitrogen": 0}, "what": "one periodic stack of amorphous ZrO₂ and GaAs(001), with two interfaces", "formula": "Ga48Zr42As40O96", "method": "A stack is periodic, with two abrupt interfaces on GaAs(001), and has no native oxide, interlayer, hydrogen or fixed charge. Both of the channel's faces end in Ga. The insulator has just enough extra anions to take the electrons of the faces' cut bonds. The insulator was melted and quenched between the faces by the learned potential PET-MAD, with every mass set to 25 u, under restraints that keep the channel whole, its back bonds free of anions, the anions apart and the film unpolarised. Then r²SCAN relaxed it for up to about eight steps at one k-point, with the channel's inner planes held, and lined up the two sides by the potentials at their atoms. The insulator's edges are medians over 6 cells of the glass alone, which PET-MAD quenched and r²SCAN relaxed. They are from PBE0 with 1/ε∞ of exact exchange, in one snapshot of PET-MAD's zero-point and 300 K vibrations. The channel's edges are HSE06's at r²SCAN's lattice, with the valence edge raised as spin–orbit coupling raises r²SCAN's. The code is our DFT code, but for the channel's lattice and spin–orbit shift and the glass's ε∞, which are VASP's.", "check_against_measurements": {"summary": "This method failed its check, against internal photoemission from one group on 12 channels and photoemission from seven groups on silicon. Between channels, a change in the insulator's conduction edge over the channel's valence edge was 0.68 eV off (root mean square), where 0.5 was allowed and predicting no change gives 0.70. A change of insulator was 0.69 eV off for electrons, against 0.64, and 0.87 for holes, against 0.92. Without silica, both were about twice as far off as predicting no change. Against internal photoemission, the conduction edges of insulators other than silica lay 0.5 eV too low on silicon, on average, and 0.5 eV too high on germanium. Barriers for holes were 0.7 eV too high on average, and Al₂O₃'s and HfO₂'s on silicon 0.9 to 2.3 eV too high. Nine of the alloy channels weren't compared, SiGe among them. The channel's gap, which the barrier for electrons subtracts, is unchecked, as are the density, the permittivity and the bonds.", "properties": {}}, "caveats": ["The potential feels no long-range field, and it sets where the ions near the interface end up, and so the interface's dipole. Melting eight pairs again in r²SCAN moved their mean barriers by up to 0.7 eV, and the standard errors leave that out.", "A stack has a gap if r²SCAN gives it over 0.3 eV at its one k-point. The others are averaged in, and the mean is unsound if they are the majority.", "By our own rule, a cell is partly crystallised if its cations' strongest Bragg peak is over half a perfect crystal's. Glassy ones have 0.15 to 0.4 of it, and some lie between.", "The hybrid's gaps of these glasses can miss those of real films by about 2 eV either way. Silica's is 9.9 eV against a measured 8.9 (Afanas'ev and Stesmans, 2000)."], "this_stack": {"electron_barrier_ev": 1.548, "hole_barrier_ev": 2.668, "r2scan_gap_at_one_k_point_ev": 1.75}, "mean_of_all_stacks": {"electron_barrier_ev": 1.472, "hole_barrier_ev": 2.744, "percent_with_a_gap": 100.0}, "partly_crystallised": false, "strongest_bragg_peak_of_the_cations": 0.255, "mean_atom_of_the_channel_faces": {"bonds_to_insulator_anions": 2.062, "bonds_to_insulator_cations": 0.062, "bonds_along_the_face": 0.0, "share_with_under_four_bonds": 0.0}, "largest_force_left_ev_angstrom": 0.101, "quench_ps": 13.8, "structure_from_learned_potential": {"lattice_angstrom": [[11.336, 0.0, 0.0], [0.0, 11.336, 0.0], [0.0, 0.0, 30.787]], "sites_fractional": [["Ga", 0.0277, 0.0416, 0.4593], ["Ga", 0.2353, 0.2531, 0.4538], ["Ga", 0.0151, 0.4986, 0.4533], ["Ga", 0.23, 0.71, 0.4596], ["Ga", 0.4809, 0.0012, 0.4659], ["Ga", 0.8102, 0.2934, 0.465], ["Ga", 0.5479, 0.51, 0.4716], ["Ga", 0.7366, 0.7402, 0.4668], ["As", 0.1296, 0.3785, 0.4044], ["As", 0.3815, 0.1347, 0.4161], ["As", 0.1288, 0.8757, 0.4198], ["As", 0.3914, 0.6177, 0.4188], ["As", 0.6433, 0.3785, 0.4192], ["As", 0.8813, 0.1363, 0.4143], ["As", 0.6219, 0.8786, 0.4188], ["As", 0.8764, 0.63, 0.4158], ["Ga", 0.9999, 0.2506, 0.3648], ["Ga", 0.2547, 0.0013, 0.3704], ["Ga", 0.001, 0.7539, 0.37], ["Ga", 0.2626, 0.5078, 0.3668], ["Ga", 0.5094, 0.2575, 0.3702], ["Ga", 0.7485, 0.0006, 0.3707], ["Ga", 0.5038, 0.7533, 0.3701], ["Ga", 0.7548, 0.5056, 0.3691], ["As", 0.125, 0.125, 0.3222], ["As", 0.375, 0.375, 0.3222], ["As", 0.125, 0.625, 0.3222], ["As", 0.375, 0.875, 0.3222], ["As", 0.625, 0.125, 0.3222], ["As", 0.875, 0.375, 0.3222], ["As", 0.625, 0.625, 0.3222], ["As", 0.875, 0.875, 0.3222], ["Ga", 0.0, 0.0, 0.2762], ["Ga", 0.25, 0.25, 0.2762], ["Ga", 0.0, 0.5, 0.2762], ["Ga", 0.25, 0.75, 0.2762], ["Ga", 0.5, 0.0, 0.2762], ["Ga", 0.75, 0.25, 0.2762], ["Ga", 0.5, 0.5, 0.2762], ["Ga", 0.75, 0.75, 0.2762], ["As", 0.125, 0.375, 0.2301], ["As", 0.375, 0.125, 0.2301], ["As", 0.125, 0.875, 0.2301], ["As", 0.375, 0.625, 0.2301], ["As", 0.625, 0.375, 0.2301], ["As", 0.875, 0.125, 0.2301], ["As", 0.625, 0.875, 0.2301], ["As", 0.875, 0.625, 0.2301], ["Ga", 0.0, 0.25, 0.1841], ["Ga", 0.25, 0.0, 0.1841], ["Ga", 0.0, 0.75, 0.1841], ["Ga", 0.25, 0.5, 0.1841], ["Ga", 0.5, 0.25, 0.1841], ["Ga", 0.75, 0.0, 0.1841], ["Ga", 0.5, 0.75, 0.1841], ["Ga", 0.75, 0.5, 0.1841], ["As", 0.125, 0.125, 0.1381], ["As", 0.375, 0.375, 0.1381], ["As", 0.125, 0.625, 0.1381], ["As", 0.375, 0.875, 0.1381], ["As", 0.625, 0.125, 0.1381], ["As", 0.875, 0.375, 0.1381], ["As", 0.625, 0.625, 0.1381], ["As", 0.875, 0.875, 0.1381], ["Ga", 0.9993, 0.004, 0.0912], ["Ga", 0.2499, 0.2522, 0.092], ["Ga", 0.992, 0.5083, 0.0901], ["Ga", 0.2481, 0.7529, 0.0937], ["Ga", 0.5044, 0.9953, 0.0924], ["Ga", 0.7502, 0.252, 0.0926], ["Ga", 0.5014, 0.5005, 0.0913], ["Ga", 0.7525, 0.7481, 0.0877], ["As", 0.1277, 0.3876, 0.0465], ["As", 0.3853, 0.1282, 0.0491], ["As", 0.1286, 0.8799, 0.0467], ["As", 0.378, 0.6358, 0.0486], ["As", 0.6274, 0.3722, 0.0449], ["As", 0.8779, 0.1377, 0.0438], ["As", 0.6232, 0.8744, 0.0413], ["As", 0.8711, 0.6247, 0.0359], ["Ga", 0.9825, 0.2912, 0.0002], ["Ga", 0.2766, 0.9906, 0.0053], ["Ga", 0.0295, 0.7426, 0.9978], ["Ga", 0.2389, 0.5345, 0.0027], ["Ga", 0.5158, 0.2353, 0.9983], ["Ga", 0.7296, 0.0304, 0.0023], ["Ga", 0.4743, 0.7675, 0.9948], ["Ga", 0.7481, 0.4673, 0.9887], ["O", 0.9499, 0.9339, 0.6128], ["O", 0.3286, 0.1584, 0.8908], ["O", 0.7679, 0.0314, 0.5679], ["O", 0.0446, 0.3752, 0.64], ["O", 0.5369, 0.5064, 0.7569], ["O", 0.8406, 0.8157, 0.7594], ["Zr", 0.5475, 0.615, 0.6972], ["Zr", 0.7169, 0.6735, 0.8667], ["O", 0.4993, 0.7943, 0.6766], ["Zr", 0.8144, 0.1622, 0.7164], ["O", 0.3634, 0.6183, 0.7158], ["O", 0.8811, 0.756, 0.8529], ["O", 0.5622, 0.0493, 0.5134], ["O", 0.3449, 0.9416, 0.4927], ["O", 0.739, 0.7735, 0.9195], ["Zr", 0.1877, 0.8523, 0.8269], ["O", 0.7967, 0.9942, 0.9492], ["O", 0.2954, 0.6992, 0.5185], ["O", 0.5155, 0.9877, 0.887], ["O", 0.0409, 0.8267, 0.6894], ["Zr", 0.775, 0.953, 0.6381], ["O", 0.4539, 0.0987, 0.6802], ["Zr", 0.9688, 0.6129, 0.8232], ["Zr", 0.9187, 0.7161, 0.7102], ["O", 0.9327, 0.2452, 0.5738], ["O", 0.3977, 0.2995, 0.6207], ["Zr", 0.3984, 0.1285, 0.7483], ["O", 0.2419, 0.0789, 0.9556], ["O", 0.1022, 0.0511, 0.6596], ["O", 0.7356, 0.2685, 0.5161], ["O", 0.9532, 0.0216, 0.7418], ["O", 0.1399, 0.5782, 0.481], ["O", 0.6797, 0.272, 0.7051], ["O", 0.1556, 0.4037, 0.7561], ["O", 0.2396, 0.3492, 0.5043], ["O", 0.3592, 0.603, 0.8789], ["Zr", 0.1149, 0.9846, 0.7219], ["O", 0.6374, 0.4443, 0.9436], ["O", 0.1926, 0.8549, 0.7608], ["Zr", 0.4601, 0.5, 0.9243], ["Zr", 0.3357, 0.9737, 0.9098], ["O", 0.4524, 0.8601, 0.579], ["Zr", 0.4997, 0.9104, 0.8159], ["O", 0.6165, 0.1249, 0.9708], ["O", 0.8141, 0.1435, 0.7844], ["O", 0.871, 0.575, 0.5781], ["Zr", 0.7295, 0.6632, 0.5544], ["O", 0.7209, 0.6053, 0.7123], ["Zr", 0.2754, 0.5173, 0.5269], ["O", 0.9526, 0.3734, 0.4885], ["O", 0.995, 0.6204, 0.7601], ["Zr", 0.6717, 0.0575, 0.9056], ["O", 0.9793, 0.2405, 0.6988], ["Zr", 0.199, 0.6493, 0.9074], ["O", 0.4593, 0.4714, 0.5214], ["Zr", 0.8906, 0.2865, 0.8123], ["O", 0.5181, 0.4638, 0.662], ["Zr", 0.7576, 0.2064, 0.5728], ["O", 0.3619, 0.7633, 0.8038], ["Zr", 0.5304, 0.2635, 0.6681], ["O", 0.1613, 0.6611, 0.9766], ["O", 0.5683, 0.761, 0.8437], ["O", 0.1039, 0.6947, 0.6163], ["Zr", 0.0107, 0.1889, 0.6347], ["O", 0.4919, 0.6498, 0.9555], ["O", 0.2241, 0.4309, 0.6812], ["O", 0.3246, 0.4975, 0.8], ["O", 0.9994, 0.8205, 0.9479], ["O", 0.2764, 0.8838, 0.682], ["Zr", 0.6094, 0.9286, 0.5555], ["O", 0.8838, 0.3932, 0.9677], ["Zr", 0.0118, 0.5515, 0.611], ["Zr", 0.2509, 0.2696, 0.9346], ["O", 0.1313, 0.6863, 0.8421], ["O", 0.6071, 0.5845, 0.5907], ["O", 0.9611, 0.5599, 0.6763], ["Zr", 0.8674, 0.9644, 0.7992], ["O", 0.5863, 0.5458, 0.8647], ["O", 0.4766, 0.3688, 0.8754], ["Zr", 0.984, 0.4045, 0.9048], ["O", 0.3272, 0.9651, 0.8415], ["O", 0.8804, 0.386, 0.7522], ["O", 0.6316, 0.7929, 0.516], ["O", 0.5103, 0.1029, 0.8021], ["Zr", 0.4269, 0.9362, 0.6426], ["O", 0.6319, 0.2091, 0.8807], ["Zr", 0.0313, 0.4139, 0.7088], ["O", 0.054, 0.2177, 0.8119], ["Zr", 0.8789, 0.8672, 0.9074], ["O", 0.8167, 0.5187, 0.8864], ["O", 0.2793, 0.4862, 0.9458], ["O", 0.1738, 0.3537, 0.8831], ["Zr", 0.335, 0.4497, 0.7369], ["O", 0.0035, 0.4376, 0.8329], ["O", 0.681, 0.5886, 0.4921], ["Zr", 0.4516, 0.6118, 0.8201], ["O", 0.0731, 0.2806, 0.95], ["Zr", 0.7205, 0.4815, 0.7628], ["O", 0.8008, 0.9974, 0.8648], ["O", 0.1208, 0.1636, 0.4849], ["O", 0.7114, 0.3645, 0.8138], ["Zr", 0.6876, 0.3886, 0.8791], ["O", 0.1076, 0.865, 0.5552], ["O", 0.6745, 0.9314, 0.7916], ["O", 0.943, 0.0186, 0.5082], ["Zr", 0.2382, 0.3725, 0.62], ["O", 0.7576, 0.8194, 0.5865], ["O", 0.1555, 0.2262, 0.5901], ["Zr", 0.3554, 0.7959, 0.733], ["O", 0.5437, 0.7387, 0.7539], ["O", 0.3345, 0.5061, 0.5903], ["O", 0.0444, 0.5669, 0.9058], ["Zr", 0.4565, 0.2083, 0.8507], ["Zr", 0.2939, 0.8657, 0.5448], ["O", 0.6002, 0.9842, 0.6231], ["O", 0.7186, 0.0132, 0.7032], ["O", 0.3838, 0.8936, 0.9712], ["Zr", 0.5097, 0.4442, 0.591], ["Zr", 0.6751, 0.8522, 0.7331], ["O", 0.272, 0.9511, 0.6046], ["O", 0.4126, 0.3137, 0.9619], ["O", 0.2317, 0.1013, 0.7436], ["O", 0.859, 0.7586, 0.5099], ["O", 0.2299, 0.8316, 0.8989], ["Zr", 0.9243, 0.8906, 0.5474], ["O", 0.4446, 0.9454, 0.7512], ["O", 0.0285, 0.9315, 0.8277], ["O", 0.8357, 0.1352, 0.6438], ["O", 0.779, 0.5983, 0.8045], ["Zr", 0.0753, 0.287, 0.5334], ["O", 0.1252, 0.4551, 0.5656], ["O", 0.3352, 0.2531, 0.8029], ["O", 0.8581, 0.2922, 0.8779], ["Zr", 0.1176, 0.8744, 0.6275], ["Zr", 0.179, 0.3344, 0.817], ["O", 0.6259, 0.2985, 0.6055], ["O", 0.7829, 0.8072, 0.6772], ["O", 0.4254, 0.2981, 0.7214]]}, "structure_after_r2scan": {"lattice_angstrom": [[11.336, 0.0, 0.0], [0.0, 11.336, 0.0], [0.0, 0.0, 30.787]], "sites_fractional": [["Ga", 0.0184, 0.0305, 0.4586], ["Ga", 0.2253, 0.2444, 0.4539], ["Ga", 0.0051, 0.49, 0.4529], ["Ga", 0.222, 0.7003, 0.4596], ["Ga", 0.4688, 0.9938, 0.4669], ["Ga", 0.7996, 0.2856, 0.4635], ["Ga", 0.5331, 0.5035, 0.4705], ["Ga", 0.7218, 0.7307, 0.4664], ["As", 0.1241, 0.3731, 0.4044], ["As", 0.3757, 0.1305, 0.4166], ["As", 0.1244, 0.8685, 0.4198], ["As", 0.3859, 0.6148, 0.4183], ["As", 0.6364, 0.3743, 0.4184], ["As", 0.8758, 0.1309, 0.4133], ["As", 0.6154, 0.8761, 0.4192], ["As", 0.8696, 0.6261, 0.4162], ["Ga", 0.9957, 0.2461, 0.3646], ["Ga", 0.2508, 0.9973, 0.3708], ["Ga", 0.9968, 0.7493, 0.3701], ["Ga", 0.2582, 0.5034, 0.3673], ["Ga", 0.5053, 0.2534, 0.3702], ["Ga", 0.7446, 0.997, 0.3706], ["Ga", 0.5004, 0.7507, 0.37], ["Ga", 0.7507, 0.5016, 0.369], ["As", 0.125, 0.125, 0.3222], ["As", 0.375, 0.375, 0.3222], ["As", 0.125, 0.625, 0.3222], ["As", 0.375, 0.875, 0.3222], ["As", 0.625, 0.125, 0.3222], ["As", 0.875, 0.375, 0.3222], ["As", 0.625, 0.625, 0.3222], ["As", 0.875, 0.875, 0.3222], ["Ga", 0.0, 0.0, 0.2762], ["Ga", 0.25, 0.25, 0.2762], ["Ga", 0.0, 0.5, 0.2762], ["Ga", 0.25, 0.75, 0.2762], ["Ga", 0.5, 0.0, 0.2762], ["Ga", 0.75, 0.25, 0.2762], ["Ga", 0.5, 0.5, 0.2762], ["Ga", 0.75, 0.75, 0.2762], ["As", 0.125, 0.375, 0.2301], ["As", 0.375, 0.125, 0.2301], ["As", 0.125, 0.875, 0.2301], ["As", 0.375, 0.625, 0.2301], ["As", 0.625, 0.375, 0.2301], ["As", 0.875, 0.125, 0.2301], ["As", 0.625, 0.875, 0.2301], ["As", 0.875, 0.625, 0.2301], ["Ga", 0.0, 0.25, 0.1841], ["Ga", 0.25, 0.0, 0.1841], ["Ga", 0.0, 0.75, 0.1841], ["Ga", 0.25, 0.5, 0.1841], ["Ga", 0.5, 0.25, 0.1841], ["Ga", 0.75, 0.0, 0.1841], ["Ga", 0.5, 0.75, 0.1841], ["Ga", 0.75, 0.5, 0.1841], ["As", 0.125, 0.125, 0.1381], ["As", 0.375, 0.375, 0.1381], ["As", 0.125, 0.625, 0.1381], ["As", 0.375, 0.875, 0.1381], ["As", 0.625, 0.125, 0.1381], ["As", 0.875, 0.375, 0.1381], ["As", 0.625, 0.625, 0.1381], ["As", 0.875, 0.875, 0.1381], ["Ga", 0.9985, 0.0028, 0.091], ["Ga", 0.2499, 0.2511, 0.0924], ["Ga", 0.9911, 0.5077, 0.0908], ["Ga", 0.2458, 0.7535, 0.0932], ["Ga", 0.5042, 0.994, 0.0927], ["Ga", 0.7521, 0.2493, 0.0923], ["Ga", 0.5006, 0.5006, 0.0917], ["Ga", 0.7511, 0.7469, 0.0877], ["As", 0.1227, 0.3828, 0.048], ["As", 0.382, 0.124, 0.0494], ["As", 0.1241, 0.8786, 0.0451], ["As", 0.3724, 0.6299, 0.0488], ["As", 0.6242, 0.368, 0.0458], ["As", 0.8747, 0.1304, 0.0423], ["As", 0.6167, 0.869, 0.0412], ["As", 0.8665, 0.6182, 0.0361], ["Ga", 0.9849, 0.2823, 0.0004], ["Ga", 0.2745, 0.9882, 0.0046], ["Ga", 0.0197, 0.7386, 0.9979], ["Ga", 0.231, 0.5254, 0.004], ["Ga", 0.5128, 0.2304, 0.9997], ["Ga", 0.7207, 0.0242, 0.0018], ["Ga", 0.4666, 0.7587, 0.9946], ["Ga", 0.7467, 0.4547, 0.989], ["O", 0.9286, 0.9082, 0.6125], ["O", 0.3236, 0.1391, 0.8859], ["O", 0.7541, 0.0097, 0.5661], ["O", 0.0286, 0.3571, 0.6384], ["O", 0.5237, 0.4774, 0.7496], ["O", 0.8118, 0.805, 0.7578], ["Zr", 0.5387, 0.5956, 0.694], ["Zr", 0.6922, 0.6573, 0.8647], ["O", 0.4755, 0.7751, 0.674], ["Zr", 0.8007, 0.1462, 0.716], ["O", 0.349, 0.5965, 0.7125], ["O", 0.8504, 0.7503, 0.8496], ["O", 0.5483, 0.0389, 0.5155], ["O", 0.333, 0.9293, 0.4919], ["O", 0.7208, 0.7476, 0.9191], ["Zr", 0.1684, 0.8338, 0.8268], ["O", 0.7754, 0.9782, 0.9478], ["O", 0.2825, 0.6885, 0.5187], ["O", 0.5076, 0.9654, 0.8876], ["O", 0.0119, 0.8049, 0.6886], ["Zr", 0.7546, 0.9336, 0.6379], ["O", 0.4371, 0.077, 0.6793], ["Zr", 0.9425, 0.5987, 0.8253], ["Zr", 0.8865, 0.6948, 0.7106], ["O", 0.9168, 0.2255, 0.572], ["O", 0.3852, 0.2752, 0.6182], ["Zr", 0.3797, 0.1084, 0.7462], ["O", 0.2461, 0.0756, 0.9542], ["O", 0.0804, 0.0291, 0.6595], ["O", 0.7242, 0.2522, 0.5138], ["O", 0.9343, 0.0019, 0.7416], ["O", 0.1308, 0.5688, 0.4801], ["O", 0.6652, 0.2553, 0.7045], ["O", 0.1398, 0.4034, 0.7546], ["O", 0.2256, 0.3386, 0.5043], ["O", 0.3396, 0.5997, 0.8826], ["Zr", 0.0942, 0.9583, 0.7218], ["O", 0.6345, 0.4284, 0.9435], ["O", 0.1751, 0.8301, 0.7604], ["Zr", 0.451, 0.4853, 0.9278], ["Zr", 0.3258, 0.9603, 0.9093], ["O", 0.4328, 0.8454, 0.5781], ["Zr", 0.4786, 0.8961, 0.817], ["O", 0.6111, 0.1219, 0.9701], ["O", 0.7995, 0.1264, 0.7845], ["O", 0.8596, 0.5654, 0.5782], ["Zr", 0.7157, 0.647, 0.5536], ["O", 0.7137, 0.5714, 0.709], ["Zr", 0.2619, 0.5049, 0.5273], ["O", 0.9408, 0.3635, 0.4875], ["O", 0.9641, 0.6152, 0.7631], ["Zr", 0.6539, 0.0542, 0.9042], ["O", 0.965, 0.2207, 0.6972], ["Zr", 0.1788, 0.6427, 0.9113], ["O", 0.4439, 0.4605, 0.5197], ["Zr", 0.8787, 0.2696, 0.8109], ["O", 0.5037, 0.4418, 0.659], ["Zr", 0.7418, 0.1857, 0.57], ["O", 0.3471, 0.7457, 0.8019], ["Zr", 0.5177, 0.2414, 0.666], ["O", 0.1535, 0.6559, 0.9792], ["O", 0.545, 0.7391, 0.8432], ["O", 0.0968, 0.6744, 0.6152], ["Zr", 0.9945, 0.1688, 0.6334], ["O", 0.4836, 0.6371, 0.9563], ["O", 0.2123, 0.397, 0.6805], ["O", 0.3128, 0.4827, 0.7986], ["O", 0.9836, 0.8002, 0.9449], ["O", 0.2554, 0.8616, 0.682], ["Zr", 0.5908, 0.9103, 0.5552], ["O", 0.8787, 0.3756, 0.9669], ["Zr", 0.9995, 0.5339, 0.611], ["Zr", 0.2596, 0.2671, 0.9294], ["O", 0.1052, 0.6724, 0.8453], ["O", 0.5956, 0.5632, 0.5892], ["O", 0.9538, 0.5432, 0.6771], ["Zr", 0.8473, 0.944, 0.7996], ["O", 0.5625, 0.5138, 0.8672], ["O", 0.3884, 0.3565, 0.8826], ["Zr", 0.9865, 0.384, 0.9056], ["O", 0.3097, 0.9441, 0.8411], ["O", 0.8649, 0.3633, 0.7514], ["O", 0.6143, 0.7787, 0.5144], ["O", 0.4804, 0.0866, 0.803], ["Zr", 0.4061, 0.9173, 0.642], ["O", 0.6003, 0.2102, 0.8806], ["Zr", 0.0186, 0.3931, 0.7067], ["O", 0.0428, 0.2081, 0.8064], ["Zr", 0.8544, 0.8504, 0.9079], ["O", 0.8098, 0.5131, 0.8813], ["O", 0.2667, 0.4772, 0.9472], ["O", 0.1539, 0.3358, 0.8805], ["Zr", 0.3265, 0.4297, 0.7352], ["O", 0.9895, 0.4241, 0.8325], ["O", 0.67, 0.576, 0.4905], ["Zr", 0.4226, 0.5967, 0.8268], ["O", 0.0811, 0.2744, 0.9515], ["Zr", 0.7011, 0.4583, 0.7613], ["O", 0.7834, 0.9875, 0.8653], ["O", 0.1101, 0.1533, 0.4839], ["O", 0.7002, 0.3477, 0.8157], ["Zr", 0.6964, 0.3756, 0.8816], ["O", 0.0884, 0.8521, 0.5545], ["O", 0.6513, 0.9167, 0.794], ["O", 0.9292, 0.0056, 0.5061], ["Zr", 0.2261, 0.3481, 0.6186], ["O", 0.7324, 0.7998, 0.5873], ["O", 0.139, 0.2068, 0.5887], ["Zr", 0.34, 0.7715, 0.7315], ["O", 0.5331, 0.7127, 0.7485], ["O", 0.3212, 0.4841, 0.5902], ["O", 0.0319, 0.5472, 0.9111], ["Zr", 0.4356, 0.2144, 0.8464], ["Zr", 0.2748, 0.8551, 0.544], ["O", 0.5825, 0.9692, 0.6222], ["O", 0.6997, 0.0024, 0.7021], ["O", 0.3763, 0.8844, 0.9711], ["Zr", 0.4967, 0.4236, 0.5898], ["Zr", 0.6449, 0.848, 0.7332], ["O", 0.2508, 0.9328, 0.6049], ["O", 0.4107, 0.3137, 0.9648], ["O", 0.2155, 0.0745, 0.7421], ["O", 0.8432, 0.7461, 0.5098], ["O", 0.2132, 0.8213, 0.8998], ["Zr", 0.9073, 0.8786, 0.5462], ["O", 0.4384, 0.9218, 0.7496], ["O", 0.0121, 0.9155, 0.8259], ["O", 0.8204, 0.1151, 0.6428], ["O", 0.7499, 0.581, 0.8033], ["Zr", 0.0593, 0.2739, 0.5325], ["O", 0.1106, 0.4384, 0.565], ["O", 0.3181, 0.2485, 0.7963], ["O", 0.8508, 0.275, 0.8787], ["Zr", 0.0973, 0.8522, 0.6275], ["Zr", 0.1619, 0.3297, 0.8143], ["O", 0.6129, 0.2779, 0.6036], ["O", 0.7468, 0.7881, 0.6782], ["O", 0.4107, 0.2747, 0.7183]]}, "definitions": "The barrier for holes is the channel's valence edge less the insulator's, and that for electrons is the insulator's conduction edge less the channel's. By our own rule, the glass's valence edge passes over one filled level for every 20 anions, which in oxides usually puts it 0.2 to 0.7 eV under the highest, and with nitrogen can put it further. Its conduction edge passes over up to as many empty levels that are spread over fewer than ten atoms.", "run_times": ["r²SCAN and HSE06 on the channel's crystal in our DFT code (8 atoms): 46 s on 16 vCPUs (Intel Xeon).", "melt, quench and vibrations of the glass with PET-MAD, 6 runs (99 atoms): 888 to 1,535 s each on 4 vCPUs (AMD EPYC, Intel Xeon).", "r²SCAN relaxation of the glass in our DFT code, 6 runs (99 atoms): 70 to 394 s each on 16 vCPUs (AMD EPYC, Intel Xeon).", "levels of the glass in our DFT code, once with HSE06 and twice with dielectric-dependent PBE0, 6 runs (99 atoms): 195 to 486 s each on 16 vCPUs (AMD EPYC, Intel Xeon).", "melt and quench of the insulator on the channel with PET-MAD, 10 runs (226 atoms): 522 to 1,272 s each on 16 vCPUs (AMD EPYC, Intel Xeon).", "r²SCAN relaxation of the stack in our DFT code, 10 runs (226 atoms): 233 to 389 s each on 16 vCPUs (AMD EPYC, Intel Xeon)."]}